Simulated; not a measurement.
{"formula": "Ba2YGaTe5", "space_group": "Cmc2_1", "property": "Bader charges", "method": {"name": "r²SCAN+rVV10, with Bader's analysis of the density", "program": "our DFT code", "known_error": "In our tests on over 100 crystals, our DFT code's and VASP's mean charges of an element differed by 0.01 e in the median, and by about 0.3 e at most, in perchlorates, where our DFT code's match a calculation with all the electrons."}, "notes": ["Sites are numbered by element in the order of the structure's list, and are given only where an element's atoms differ by 0.05 e or more.", "A Bader charge is not an oxidation state: in a salt it's usually smaller, and in an alloy it also counts how the atoms share the space.", "Our own script averages the atoms' charges, and gives any maximum of the density on a bond between two like atoms of a non-metal or metalloid to those atoms.", "The values leave out spin–orbit coupling.", "The remaining notes are on the crystal's structure and ground state.", "Without spin–orbit coupling, a narrow gap in r²SCAN+rVV10 of a compound of Sb, Te, Hg or Tl can be too wide as well as too narrow.", "With spin–orbit coupling a gap in r²SCAN+rVV10 is usually too narrow, so it needn't be nearer the real one than the gap without."], "values": {"mean_charges_e": {"Ba": 1.41, "Y": 1.86, "Ga": 0.67, "Te": -1.07}, "charges_of_unlike_sites_e": {"Te1": -0.72, "Te2": -1.28, "Te3": -1.11, "Te4": -1.3, "Te5": -0.94}, "mean_basin_volumes_Å3": {"Ba": 28.3, "Y": 16.6, "Ga": 18.1, "Te": 45.4}}, "structure": {"cell": {"a": 4.467, "b": 20.16, "c": 14.149}, "sites": [["Ba", "4a", 0, 0.1215, 0], ["Ba", "4a", 0, 0.1268, 0.3612], ["Y", "4a", 0, 0.204, 0.6625], ["Ga", "4a", 0, 0.4405, 0.2609], ["Te", "4a", 0, 0.0439, 0.653], ["Te", "4a", 0, 0.2969, 0.0175], ["Te", "4a", 0, 0.3126, 0.3168], ["Te", "4a", 0, 0.3518, 0.6795], ["Te", "4a", 0, 0.4984, 0.9207]], "relaxed_in": "r²SCAN+rVV10", "starting_structure": "a measured one from the Crystallography Open Database"}, "ground_state": {"method": "r²SCAN+rVV10", "program": "our DFT code", "energy_above_hull_meV_per_atom": 0, "magnetic_order": "none"}, "run_times": {"this_property": ["Our DFT code, r²SCAN+rVV10 single point with Bader charges (18 atoms, 81 k-points): 30 s on 16 vCPUs (AMD EPYC)."]}}